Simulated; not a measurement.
{"formula": "Ce2SnH2", "space_group": "I4/mmm", "property": "optical response and colour of a metal", "method": {"name": "r²SCAN", "program": "dft", "known_error": "In our tests on 21 metals, its reflectance near 633 nm missed the measured one by 4 percentage points in the median, but by 19 to 28 in copper, TiN and AuAl₂, and in an earlier test by 38 in VN."}, "notes": ["The spectrum is that of independent particles, without local fields or spin–orbit coupling. The free electrons' damping isn't calculated, but taken as 0.1 eV. The transitions between bands are smeared by 0.1 eV, and their lifetimes, which would smooth peaks and dips, are left out.", "A reflectance is a flat surface's at normal incidence, and the colour is that of its mirror reflection in daylight. They and ε are means over polarisations. The film is free-standing and has that mean ε, and the sunlight is AM1.5G. The sphere is far smaller than the wavelength, and a value for a range is a mean over photon energy. The dip is the lowest clear local minimum from 390 to 750 nm, and its place is only rough.", "These are the figures of the magnetic order that is given, and can change much with that order. The plasma energy and colour can be far off if the moments are false. Correlation, which makes the electrons of a narrow f band heavier, is left out, so the real plasma energies are probably lower. r²SCAN misplaces the f levels of Ce, so the transitions from or to them are unreliable.", "The remaining notes are on the crystal's structure and ground state.", "r²SCAN leaves the 4f electron of trivalent Ce at the Fermi level, which can make an insulator a metal. A partly filled 4f shell has several states in r²SCAN, and a calculation can end in one that is up to 0.1 eV per atom above the lowest.", "r²SCAN can give a metal moments that are too large, or that the real one lacks, and can choose the wrong order."], "caution": "Some of these results are doubtful; see the notes after them.", "structure": {"cell": {"a": 4.181, "c": 11.165}, "sites": [["Ce", "4e", 0, 0, 0.3492], ["Sn", "2a", 0, 0, 0], ["H", "4d", 0, 0.5, 0.25]], "relaxed_in": "r²SCAN", "starting_structure": "a calculated one from the Open Quantum Materials Database"}, "values": {"unscreened_plasma_energy_of_free_electrons_eV": null, "polarisation_of_plasmon_and_onset": "none, as they are those of the mean ε", "lowest_plasmon_eV": null, "interband_onset_eV": null, "reflectance_percent": {"450 nm": 49, "550 nm": 47, "633 nm": 45, "650 nm": 46}, "permittivity_at_633_nm": {"ε1": 5.6, "ε2": 16}, "dip_in_reflectance": {"wavelength_nm": 630, "reflectance_percent": 45}, "interband_ε2": {"0.5 eV": 26, "0.75 eV": 25, "1 eV": 25, "1.25 eV": 22, "1.5 eV": 22, "2 eV": 16, "3 eV": 13, "5 eV": 7.4}, "colour_CIELAB": {"L*": 74, "a*": -2, "b*": -2, "C*": 3}, "sunlight_absorbed_by_an_opaque_piece_percent": 50, "daylight_through_a_10_nm_film_percent": 26, "width_of_hyperbolic_range_eV": 0.0, "absorption_of_a_small_sphere_in_water_um2_per_um3": {"400 to 700 nm": 16, "700 to 1350 nm": 5.2}, "mean_interband_ε2_from_800_to_2500_nm": 24}, "ground_state": {"method": "r²SCAN", "program": "dft", "energy_above_hull_meV_per_atom": 0, "magnetic_order": "antiferromagnetic"}, "notes_on_the_results": {"notes": ["In this method it is a semimetal, whose few free carriers depend on how the Fermi level is smeared. Their plasma energy comes out about 1.3 eV (1.3 across c and 1.5 along c), which is too rough to count as a value, and the plasmon gets none either.", "Up to 8 eV, the mean ε₂ of the transitions between bands has a local peak of 5.0 at 7.2 eV. It is already over 1 at 0.3 eV, the lowest energy that is looked at, so no onset is given.", "The absorption of a small sphere of it in water has no strong, clear peak between 0.5 and 5 eV, but rises to 57 μm² per μm³ by 5 eV. The sphere's plasmon needs ε₁ near −3.5 and a small ε₂.", "From 3.57 eV to 5.74 eV, ε₁ is negative for one polarisation and positive for another, and that is the widest of several such stretches. But to count as hyperbolic it has to be larger in size than ε₂ in both, and no such range is 0.05 eV wide. Within that stretch it comes nearest at 4.51 eV, where ε is 1.2 + 6.7i across c and −1.1 + 6.0i along c."]}, "run_times": {"this_property": ["r²SCAN single point with independent-particle optics (10 atoms, 486 k-points, 105 empty bands, k·p interpolation between the k-points, spin-polarised): 15 min on 16 vCPUs (Intel Xeon)."]}}